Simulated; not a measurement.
{"formula": "Nb2AlC", "space_group": "P6_3/mmc", "property": "relaxed structure and ground state", "method": {"name": "PBE+D3", "program": "dft", "in_general": "The crystal is relaxed with density functional theory in a plane-wave PAW code, using PBE+D3, with spin. That is PBE, a GGA functional, with the D3(BJ) correction for dispersion forces. DFT starts from a learned potential's guess (PET-MAD or PET-OMat) where that lies near the starting structure, and from the starting structure too where the guess goes far. A few collinear magnetic orders are tried wherever a moment survives, and the relaxation keeps the starting symmetry unless such an order lowers it. All this is at 0 K, for perfectly ordered crystals, without zero-point energy, spin–orbit coupling or a Hubbard U."}, "values": {"volume_Å3_per_atom": 14.22, "density_g_per_cm3": 6.56, "formation_energy_eV_per_atom": -0.541, "band_gap_eV": 0.0, "magnetic_order": "none"}, "structure": {"cell": {"a": 3.084, "c": 13.811}, "sites": [["Nb", "4f", "1/3", "2/3", 0.5899], ["Al", "2c", "1/3", "2/3", 0.25], ["C", "2a", 0, 0, 0]], "relaxed_in": "PBE+D3", "starting_structure": "a calculated one from the Materials Project", "before_relaxation": {"space_group": "P6_3/mmc", "cell": {"a": 3.123, "c": 13.938}, "sites": [["Nb", "4f", "1/3", "2/3", 0.5897], ["Al", "2c", "1/3", "2/3", 0.25], ["C", "2a", 0, 0, 0]]}}, "notes_on_the_results": {"notes": ["Relaxed Nb₂AlC: space group P6_3/mmc, 8 atoms in the primitive cell, 14.22 Å³ per atom, 6.56 g/cm³", "Neighbours: Nb has 3 C at 2.17 Å, 3 Al at 2.84 Å and 9 Nb (3 at 3.06 and 6 at 3.08 Å). Al has 6 Nb at 2.84 Å and 6 Al at 3.08 Å [anticuboctahedron]. C has 6 Nb at 2.17 Å [CNb₆ octahedron].", "Formation energy: −0.541 eV per atom, from bcc Nb (space group Im-3m), fcc Al (space group Fm-3m) and graphite (space group P6_3/mmc).", "Magnetism: no moments. No lower state came from starting with parallel spins.", "Band gap (PBE+D3): none, so it is a metal. The density of states at the Fermi level, averaged over about 0.1 eV, is 0.41 per eV per atom."]}, "run_times": {"this_calculation": ["PBE+D3 single point, 5 runs (8 atoms): from 8 s (128 k-points, spin-polarised) to 14 s (1,024 k-points) on 4 vCPUs (Intel Xeon), summing to 50 s.", "PBE+D3 relaxation (8 atoms, 432 k-points, 5 steps): 13 s on 4 vCPUs (Intel Xeon).", "PBE+D3 single point with band energies (8 atoms, 507 k-points, bands at 164 k-points): 11 s on 4 vCPUs (Intel Xeon).", "s-dftd3, D3 dispersion energies at several volumes (8 atoms): 1 s on 4 vCPUs (AMD EPYC).", "Together these used 5.0 vCPU-minutes."]}}